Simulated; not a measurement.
{"formula": "Ag3TeF7", "space_group": "Cmc2_1", "property": "elastic stiffness", "method": {"name": "r²SCAN, from the stresses under small strains with the atoms relaxed, at 0 K", "program": "dft", "known_error": "In our tests of r²SCAN on semiconductors and insulators without moments, the bulk modulus was typically 6% from the measured one (167 crystals), and the shear modulus 4%, mostly too high (57)."}, "notes": ["The values leave out spin–orbit coupling.", "The remaining notes are on the crystal's structure and ground state.", "r²SCAN puts Cu's and Ag's filled d levels too high, so such a compound's gap is typically 1 to 2 eV too narrow, and can close."], "caution": "Some of these results are doubtful; see the notes after them.", "values": {"bulk_modulus_GPa": null, "shear_modulus_GPa": null, "young_modulus_GPa": null, "poisson_ratio": null, "elastically_stable": null, "elastic_constants_GPa": null, "density_g_per_cm3": 5.39}, "structure": {"cell": {"a": 7.532, "b": 10.508, "c": 9.1}, "sites": [["Ag", "4a", 0, 0.0319, 0], ["Ag", "8b", 0.2357, 0.2071, 0.2916], ["Te", "4a", 0, 0.4667, 0.0008], ["F", "4a", 0, 0.0818, 0.2601], ["F", "4a", 0, 0.2303, 0.8741], ["F", "4a", 0, 0.4489, 0.6862], ["F", "8b", 0.1817, 0.3974, 0.4641], ["F", "8b", 0.1952, 0.3739, 0.1042]], "relaxed_in": "r²SCAN", "starting_structure": "a calculated one from the Alexandria database"}, "ground_state": {"method": "r²SCAN", "program": "dft", "energy_above_hull_meV_per_atom": 61, "magnetic_order": "none"}, "notes_on_the_results": {"notes": ["A strain of about 1% moves atoms by up to 1.13 Å, and that cell ends about 3 meV per atom below the relaxed crystal. So the crystal is unstable, or only a small barrier keeps it from a lower structure, and there are no reliable elastic constants. Atoms of the site F5, counting that element's sites in the structure's order, move furthest, one of them roughly along [210], under the strain ε₃ = +1%, ε₆ = −1.5% (x along a and y in the plane of a and b).", "A linear fit to the stresses all the same gives, in GPa, C₁₁ = 43.4, C₁₂ = 21.3, C₁₃ = 21.8, C₂₂ = 33.9, C₂₃ = 25.1, C₃₃ = 34.0, C₄₄ = 11.9, C₅₅ = −14.3, C₆₆ = −19.4 (atoms relaxed under strains of about 1%, x along a and y in the plane of a and b). By those the crystal would be mechanically unstable, but such a fit can't show that it is. These numbers may be far off, and don't count as results.", "That fit includes the lower structure's stress, so its numbers aren't this crystal's."]}, "run_times": {"this_property": ["r²SCAN relaxation in a fixed cell for the elastic constants, 6 runs (22 atoms, 60 k-points): from 47 s (8 steps) to 2.1 min (16 steps) on 16 vCPUs (AMD EPYC), summing to 8.2 min."]}}